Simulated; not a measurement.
{"formula": "Ag2ZnSiS4", "space_group": "Pc", "property": "point defect", "of": {"defect": "P on Si's site"}, "method": {"name": "HSE06 supercell at one k-point, with the atoms held where r²SCAN left them after a search in PBEsol, and corrected for its size", "program": "VASP 6.6.1, with our DFT code for the band gap and the permittivities, and pydefect 0.10.1 for the correction", "known_error": "Twenty donors' levels were 0.13 eV from measured ones on average, but the eight deeper than 0.1 eV were 0.3 off and the worst 1.2."}, "notes": ["Charges from +1 to −1 were calculated, in a supercell of 64 atoms whose images lie 12.1 Å apart. There, at one mean-value k-point, away from Γ, VASP relaxed eight defect structures with PBEsol, and then, with r²SCAN, the best at each charge that the defect held. A relaxation stops, often at its first step in the second functional, once it is predicted to gain under 4 meV more in the first or 8 meV in the second, and that gain is counted. One that runs out of steps may have up to 50 meV left. The size correction (after Kumagai and Oba) uses a static permittivity of 8.5 to 8.7 by axis.", "Only the nearest neighbours are listed, so longer bonds may be left out.", "The remaining notes are on the crystal's structure and ground state.", "r²SCAN puts Cu's and Ag's filled d levels too high, so such a compound's gap is typically 0.6 to 1.1 eV too narrow, and can close."], "caution": "Some of these results are doubtful; see the notes after them.", "structure": {"cell": {"a": 6.427, "b": 6.553, "c": 10.163, "beta": 128.8}, "sites": [["Ag", "2a", 0, 0.1536, 0], ["Ag", "2a", 0.234, 0.3205, 0.7475], ["Zn", "2a", 0.7418, 0.3142, 0.242], ["Si", "2a", 0.4979, 0.184, 0.4951], ["S", "2a", 0.1529, 0.1994, 0.4816], ["S", "2a", 0.4096, 0.3156, 0.2733], ["S", "2a", 0.6124, 0.1265, 0.0075], ["S", "2a", 0.8166, 0.3406, 0.7188]], "relaxed_in": "r²SCAN", "starting_structure": "a calculated one from the Materials Project"}, "values": {"host_band_gap_eV": 2.95, "stable_charges": [1, -1], "further_charges_may_be_stable": true, "transition_levels": [{"charges": "+1/-1", "above_valence_band_eV": 2.29, "below_conduction_band_eV": 0.66}]}, "ground_state": {"method": "r²SCAN", "program": "our DFT code", "energy_above_hull_meV_per_atom": 0, "magnetic_order": "none"}, "notes_on_the_results": {"notes": ["VASP then ran HSE06 on three of the defect's structures and on the perfect cell, with the atoms held. Those are the states that were stable in r²SCAN or might become so, and the hybrid hasn't tested any other charge. The valence-band top is the perfect cell's highest level, moved by r²SCAN's step from its k-point to the true top, and the gap of 3.0 eV is HSE06's by our DFT code.", "As the Fermi level rises through the gap, the defect's charge goes from +1 to −1. (+1/−1) lies 2.29 eV above the valence-band top and 0.66 eV below the conduction-band bottom. It takes more than one electron at once, but there the charge 0 lies 0.08 eV higher, so near that a negative U isn't shown.", "Counting from the valence-band top, the study from r²SCAN's energies, in the same gap, has (+1/−1) at 2.16 eV.", "At a charge of +1, it has 4 S at 2.07 Å, where Si had 4 S at 2.14 Å. At a charge of −1, it has 4 S at 2.21 to 2.52 Å, where Si had 4 S at 2.14 Å, and lies 0.3 Å off the site.", "HSE06 often makes so wide a gap too narrow, by a few tenths of an eV or, in the widest, by over 2 eV, so levels may lie further from one edge or both than is given, and one just inside the true gap may be missed."]}, "run_times": {"this_property": ["Our DFT code, r²SCAN single point (16 atoms, 36 k-points): 14 s on 4 vCPUs (AMD EPYC).", "Our DFT code, HSE06 single point with band energies (16 atoms, 36 k-points, bands at 1 k-point): 2.1 min on 16 vCPUs (AMD EPYC).", "Our DFT code, r²SCAN single point with band energies (16 atoms, 60 k-points, bands at 4 k-points): 22 s on 4 vCPUs (AMD EPYC).", "Our DFT code, r²SCAN DFPT Γ-point phonons, permittivity and Born charges with their ground state (16 atoms, 48 k-points, further k-points of its own for the field's response): 1.8 min on 16 vCPUs (AMD EPYC).", "pydefect, finite-size charge corrections, 14 runs: 2 to 3 s each on 4 vCPUs, summing to 35 s.", "Its runs, timed or not, include those on the perfect crystal, and the semilocal search for the defect's structures."]}}